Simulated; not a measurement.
{"formula": "Bi2Te3", "space_group": "C2/m", "property": "point defect", "of": {"defect": "I on Te's site", "site": ["Te", "4i", 0.4288, 0, 0.1387]}, "method": {"name": "HSE06 supercell at one k-point, with the atoms held where r²SCAN+rVV10 left them after a search in PBEsol, and corrected for its size", "program": "VASP 6.6.1, with our DFT code for the band gap and the permittivities, and pydefect 0.10.1 for the correction", "known_error": "Twenty donors' levels were 0.13 eV from measured ones on average, but the eight deeper than 0.1 eV were 0.3 off and the worst 1.2."}, "notes": ["Only the nearest neighbours are listed, so longer bonds may be left out.", "A shallow level's depth isn't the hybrid's own, since the model takes its mass and permittivity from the study in r²SCAN.", "The remaining notes are on the crystal's structure and ground state.", "Without spin–orbit coupling, the gap in r²SCAN+rVV10 of a compound of Pb, Bi or Po can be far wider than the real one, as it is in PbTe and Bi₂Te₃.", "With spin–orbit coupling a gap in r²SCAN+rVV10 is usually too narrow, so it needn't be nearer the real one than the gap without."], "caution": "Some of these results are doubtful; see the notes after them.", "values": {"host_band_gap_eV": 0.54, "stable_charges": [1, 0], "transition_levels": [{"charges": "+1/0", "above_valence_band_eV": 0.54, "below_conduction_band_eV": 0.0, "kind": "shallow donor"}]}, "structure": {"cell": {"a": 15.743, "b": 4.322, "c": 10.221, "beta": 94.42}, "sites": [["Bi", "4i", 0.0225, 0, 0.2891], ["Bi", "4i", 0.2319, 0, 0.6937], ["Te", "4i", 0.1737, 0, 0.1364], ["Te", "4i", 0.3641, 0, 0.5049], ["Te", "4i", 0.4288, 0, 0.1387]], "relaxed_in": "r²SCAN+rVV10", "starting_structure": "a calculated one from the Materials Cloud three-dimensional crystals database, as copied in the data set Massive Atomic Diversity"}, "ground_state": {"method": "r²SCAN+rVV10", "program": "our DFT code", "energy_above_hull_meV_per_atom": 66, "magnetic_order": "none"}, "notes_on_the_results": {"notes": ["Charges from +1 to −1 were calculated, in a supercell of 50 atoms whose images lie 10.2 Å apart. There, at one mean-value k-point, away from Γ, VASP relaxed ten defect structures with PBEsol, and then, with r²SCAN+rVV10, the best at each charge that the defect held. A relaxation stops, often at its first step in the second functional, once it is predicted to gain under 4 meV more in the first or 8 meV in the second, and that gain is counted. One that runs out of steps may have up to 50 meV left. The size correction (after Kumagai and Oba) uses a static permittivity of 20 to 104 by axis, from our DFT code's perturbation theory with r²SCAN. That functional gives this crystal a direct gap of only 0.52 eV, so the permittivity is a rough one, from a coarse k-mesh that avoids the points of high symmetry. Of three sites it is on the one that is lowest at a charge of +1, by 0.19 and 0.33 eV in PBEsol. Its other charges were started only there, and on another site its levels may differ.", "VASP then ran HSE06 on three of the defect's structures and on the perfect cell, with the atoms held. Those are the states that were stable in r²SCAN or might become so, and the hybrid hasn't tested any other charge. The valence-band top is the perfect cell's highest level, moved by r²SCAN's step from its k-point to the true top, and the gap of 0.5 eV is HSE06's by our DFT code. Spin–orbit coupling is left out, and may narrow that gap by up to about 1 eV.", "As the Fermi level rises through the gap, the defect's charge goes from +1 to 0. (+1/0) is shallow: no deeper state of its electron was found, and a hydrogen-like model with a calculated band mass of 0.15 free-electron masses binds it by under 0.01 eV. No negative state was found to be stable in the gap (though the crossing (+1/−1) lies only 0.24 eV inside the conduction band).", "Counting from the valence-band top, the study from r²SCAN+rVV10's energies, in the same gap, has (+1/0) shallow, under 0.01 eV from the conduction-band bottom by a hydrogen-like model.", "At a charge of +1, it has 4 Bi at 3.22 to 3.83 Å and 3 Te at 3.87 to 3.93 Å, where Te had 4 Bi at 2.98 to 3.83 Å and 3 Te at 3.75 to 3.95 Å.", "At a charge of −1 at least one starting structure didn't settle, or rearranged the whole cell, and is left out.", "The remaining notes are on the crystal's structure and ground state.", "The crystal lies 66 meV per atom above another structure of this formula, a measured one (COD 9012064) in space group R-3m."]}, "run_times": {"this_property": ["Our DFT code, r²SCAN single point, 2 runs (10 atoms): 9 s (36 k-points) and 16 s (120 k-points) on 4 vCPUs (AMD EPYC).", "Our DFT code, r²SCAN single point with band energies, 3 runs (10 atoms, 81 k-points): from 9 s (bands at 47 k-points) to 14 s (bands at 132 k-points) on 16 vCPUs, summing to 35 s.", "Our DFT code, r²SCAN single point with band energies, 2 runs (10 atoms): 14 s (60 k-points, bands at 4 k-points) and 16 s (81 k-points, bands at 20 k-points) on 4 vCPUs (AMD EPYC).", "Our DFT code, HSE06 single point with band energies (10 atoms, 60 k-points, bands at 8 k-points): 5.0 min on 16 vCPUs (Intel Xeon).", "Our DFT code, r²SCAN DFPT permittivity and Born charges with their ground state (10 atoms, 30 k-points): 2.4 min on 16 vCPUs (AMD EPYC).", "Our DFT code, r²SCAN DFPT Γ-point phonons with their ground state (10 atoms, 30 k-points): 7.5 min on 16 vCPUs (AMD EPYC).", "pydefect, finite-size charge corrections, 11 runs: 2 to 3 s each on 4 vCPUs, summing to 32 s.", "Its runs, timed or not, include those on the perfect crystal, and the semilocal search for the defect's structures."]}}